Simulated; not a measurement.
{"formula": "TaSbO4", "space_group": "Pnna", "property": "large polarons", "method": {"name": "r²SCAN, by Fröhlich's model and Feynman's solution of it, from the band masses, the Born charges and the vibrations at Γ", "program": "dft", "known_error": "In our tests on six simple semiconductors and halides, the electrons' coupling lay within 20% of the value that follows from measurements in five (listed by Devreese, arXiv:cond-mat/0004497) and was half of it in CuCl (whose measured phonon we took from memory), and holes, edges of d or f bands and compounds of Pb, Bi or Po weren't tested."}, "notes": ["The values leave out spin–orbit coupling.", "The remaining notes are on the crystal's structure and ground state.", "In a wide-gap oxide of Ti, V, Nb, Ta, Mo or W, the gap in r²SCAN is typically 0 to 15% below the measured edge of absorption, by our tests."], "caution": "Some of these results are doubtful; see the notes after them.", "values": {"electron_frohlich_coupling": null, "electron_polaron_binding_meV": null, "electron_polaron_mass_m_e": null, "hole_frohlich_coupling": null, "hole_polaron_binding_meV": null, "hole_polaron_mass_m_e": null, "mean_longitudinal_polar_phonon_meV": null}, "structure": {"cell": {"a": 5.56, "b": 11.886, "c": 4.97}, "sites": [["Ta", "4d", 0.1236, 0.25, 0.25], ["Sb", "4c", 0.25, 0, 0.6958], ["O", "8e", 0.0808, 0.0948, 0.4165], ["O", "8e", 0.1513, 0.6991, 0.5076]], "relaxed_in": "r²SCAN", "starting_structure": "a calculated one from the Materials Project"}, "ground_state": {"method": "r²SCAN", "program": "dft", "energy_above_hull_meV_per_atom": 0, "magnetic_order": "none"}, "notes_on_the_results": {"notes": ["A vibration at Γ is imaginary, at 36i cm⁻¹, so the crystal would distort. That vibration's kinetic energy is 48% Sb and 46% O. The model can't be solved with that vibration. ε∞, which doesn't depend on the vibrations, is 5.28."]}, "run_times": {"this_property": ["r²SCAN DFPT Γ-point phonons, permittivity and Born charges with their ground state (24 atoms, 24 k-points, 8×8×8 k-mesh for the field's response in a reduced basis): 12 min on 16 vCPUs (Intel Xeon).", "r²SCAN single point with band energies, 2 runs (24 atoms, 24 k-points): 10 s (bands at 56 k-points) and 15 s (bands at 106 k-points) on 16 vCPUs (AMD EPYC).", "r²SCAN single point with band energies, 4 runs (24 atoms, 24 k-points): from 8 s (bands at 1 k-point) to 14 s (bands at 21 k-points) on 4 vCPUs (AMD EPYC), summing to 41 s.", "Together these used 3.5 vCPU-hours."]}}